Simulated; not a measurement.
{"formula": "LaAsO3", "space_group": "P2_1/m", "property": "Seebeck coefficient against doping and temperature", "of": {"carriers": "electrons"}, "method": {"name": "Boltzmann equation at a constant relaxation time, on HSE06's bands with spin–orbit coupling, as our own script fitted them to its levels and r²SCAN's", "program": "The DFT code and BoltzTraP2 26.3.1"}, "notes": ["BoltzTraP2 interpolated the bands from 310 k-points that symmetry leaves distinct, and misses further points near the edges by about 2 meV.", "Each mass is that of one parabolic band with as many electrons and the same conductivity or Seebeck coefficient.", "The values without an axis are for grains of all orientations side by side. In so low a symmetry the axes are the conductivity's principal ones, which are found anew at each doping and temperature.", "While one sign of carrier conducts, the coefficient depends on how the relaxation time changes with energy, and not on its length. The second set of values has scattering in proportion to the density of states, which in doped crystals missed measurements by more, nearly always falling short, and sometimes had the wrong sign.", "The highest power factor is sought among the dopings of 10¹⁷ to 10²¹ per cm³ that give the coefficient the carriers' own sign, and leave the Fermi level within 0.5 eV of the gap.", "Doping only moves the Fermi level in the static crystal's bands, which is crude at 10²¹ per cm³. Phonon drag and polarons are left out, and whether the crystal can be so doped or so heated isn't calculated.", "The remaining notes are on the crystal's structure and ground state.", "The gap in r²SCAN is typically 20 to 30% too narrow, by our tests."], "caution": "Some of these results are doubtful; see the notes after them.", "values": {"net_doping_per_cm3": [1e+18, 1e+19, 1e+20, 1e+21], "seebeck_coefficient_microvolt_per_K": {"300 K": [-543, -347, -166, -55], "600 K": [-646, -448, -256, -99], "900 K": [-702, -504, -308, -131]}, "seebeck_coefficient_with_scattering_by_density_of_states_microvolt_per_K": {"300 K": [-479, -284, -108, -35], "600 K": [-578, -381, -192, -65], "900 K": [-641, -443, -250, -94]}, "seebeck_coefficient_by_axis_microvolt_per_K": {"best conducting": {"300 K": [-548, -352, -172, -51], "600 K": [-647, -449, -256, -89], "900 K": [-695, -497, -301, -119]}, "second": {"300 K": [-535, -338, -156, -56], "600 K": [-637, -440, -249, -107], "900 K": [-704, -506, -312, -146]}, "third": {"300 K": [-546, -350, -169, -62], "600 K": [-655, -458, -266, -105], "900 K": [-711, -513, -317, -132]}}, "conductivity_over_relaxation_time_1e18_per_ohm_m_s": {"300 K": [0.029, 0.29, 2.7, 20], "600 K": [0.024, 0.24, 2.3, 19], "900 K": [0.021, 0.21, 2.1, 18]}, "conductivity_over_relaxation_time_by_axis_1e18_per_ohm_m_s": {"best conducting": {"300 K": [0.037, 0.36, 3.5, 27], "600 K": [0.032, 0.32, 3.1, 25], "900 K": [0.027, 0.27, 2.7, 23]}, "second": {"300 K": [0.031, 0.31, 2.8, 17], "600 K": [0.024, 0.24, 2.3, 18], "900 K": [0.021, 0.21, 2.0, 18]}, "third": {"300 K": [0.019, 0.19, 1.8, 14], "600 K": [0.017, 0.17, 1.6, 14], "900 K": [0.015, 0.15, 1.5, 14]}}, "fermi_level_above_the_conduction_band_bottom_eV": {"300 K": [-0.1, -0.04, 0.04, 0.19], "600 K": [-0.26, -0.14, -0.01, 0.18], "900 K": [-0.45, -0.27, -0.08, 0.16]}, "conductivity_mass_in_electron_masses": {"300 K": [0.97, 0.98, 1.0, 1.4], "600 K": [1.2, 1.2, 1.2, 1.5], "900 K": [1.3, 1.3, 1.4, 1.6]}, "seebeck_mass_in_electron_masses": {"300 K": [1.5, 1.5, 1.5, 1.9], "600 K": [1.6, 1.6, 1.7, 1.8], "900 K": [1.7, 1.7, 1.7, 1.7]}, "highest_power_factor_over_relaxation_time_1e10_W_per_m_K2_s": {"300 K": 7.7, "600 K": 21, "900 K": 32}, "doping_at_that_power_factor_per_cm3": {"300 K": 2e+20, "600 K": 5e+20, "900 K": 7e+20}, "seebeck_coefficient_at_that_power_factor_microvolt_per_K": {"300 K": -127, "600 K": -143, "900 K": -158}, "gap_of_these_bands_eV": 3.98}, "structure": {"cell": {"a": 4.444, "b": 5.321, "c": 6.231, "beta": 105.59}, "sites": [["La", "2e", 0.1629, 0.25, 0.2966], ["As", "2e", 0.4223, 0.25, 0.8532], ["O", "2e", 0.8272, 0.25, 0.8797], ["O", "4f", 0.3071, 0.0031, 0.6581]], "relaxed_in": "r²SCAN", "starting_structure": "a calculated one from the Materials Project"}, "ground_state": {"method": "r²SCAN", "program": "dft", "energy_above_hull_meV_per_atom": 0, "magnetic_order": "none"}, "notes_on_the_results": {"notes": ["The bands are r²SCAN's, corrected by a fit to HSE06's own levels at 79 k-points. Near the edges the fit misses a point that is left out of it by about 7 meV, on average.", "The bands have a gap of 3.98 eV, against a gap of 3.19 eV in r²SCAN with spin–orbit coupling. HSE06 places f bands only roughly, so these results would be unreliable if the narrow f bands of La lay near a band edge, which this calculation doesn't tell.", "Within 0.3 eV of their bottom, the conduction bands have minima at a point near k = (0.5, 0.22, −0.5) (2 valleys). Here k is in the reciprocal axes of the conventional cell. Valleys with a barrier of under 15 meV between them count as one."], "on_the_method": {"known_error": "In our only tests with gaps over 1 eV in r²SCAN, on three oxides and TiCoSb, whose gaps reach 2.2 eV, it fell short of all 14 measured coefficients, typically by a third."}}, "run_times": {"this_property": ["r²SCAN+SOC single point with band energies, 7 runs (10 atoms, 60 k-points): from 9 s (bands at 5 k-points) to 20 s (bands at 101 k-points) on 16 vCPUs (AMD EPYC), summing to 99 s.", "Gaussian-process model of a hybrid's correction to the bands, 4 runs: 2 to 3 s each on 4 vCPUs (AMD EPYC), summing to 9 s.", "HSE06+SOC single point with band energies, 3 runs (10 atoms, 24 k-points, light settings): from 87 s (bands at 20 k-points) to 2.0 min (bands at 28 k-points) on 16 vCPUs (AMD EPYC), summing to 4.9 min.", "BoltzTraP2, band interpolation and Boltzmann transport (10 atoms, 4 bands, 310 irreducible k-points): 6 s on 4 vCPUs (AMD EPYC).", "BoltzTraP2, band interpolation and search for valleys (10 atoms, 4 bands, 310 irreducible k-points): 4 s on 4 vCPUs (AMD EPYC).", "Together these used 1.8 vCPU-hours."]}}